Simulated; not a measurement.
{"title": "Surface group's replacement, on Si(100)-(2×1), with one NH₂ and one H on each dimer, and every NH₂ on the same side of the row: H₂O₂ replaces a surface NH₂ with OOH, releasing NH₃", "sort": "surface group's replacement", "process": "Steps of this sort occur in a surface's treatment before or during atomic layer deposition. These molecules and this surface are one of many combinations that were calculated for comparison, and need not be a working process.", "equation": "NH₂* + H₂O₂ → OOH* + NH₃", "notation": "A star marks what is bound to the surface.", "surface": "Si(100)-(2×1), with one NH₂ and one H on each dimer, and every NH₂ on the same side of the row", "molecules": ["H₂O₂, hydrogen peroxide", "NH₃, ammonia"], "series": [{"series": "on several surfaces: H₂O₂ replaces a surface NH₂ with OOH, releasing NH₃", "what_changes": "the surface", "here": "Si(100)-(2×1), with one NH₂ and one H on each dimer, and every NH₂ on the same side of the row"}, {"series": "on Si(100)-(2×1), with one NH₂ and one H on each dimer, and every NH₂ on the same side of the row: HY replaces a surface NH₂ with Y, releasing NH₃", "what_changes": "the molecule HY", "here": "H₂O₂"}], "method": {"slab": "The slab was cut from the bulk crystal, with 7 atomic layers and an H-capped back. The lowest 2 layers and their H are held. The top's arrangement is the lowest in DFT of several that annealing with the learned potential PET-MAD-S proposed. The cell has r²SCAN+rVV10's own lattice constants. For this record DFT relaxed all but the 32 held atoms of the slab's 88 (Si₅₆N₄H₂₈), in a periodic cell of 10.87 by 10.87 Å at 90° (1.18 nm²) that is 27.5 Å high. Any DFT that went into making the slab beforehand, as for its lattice constants, was done in our DFT code, another plane-wave PAW code.", "dft": "Plane-wave PAW DFT in VASP 6.6.1, with a cutoff of 500 eV, a 2×2 mesh of k-points shifted from Γ by 0.5 and 0.5 of a step, Gaussian smearing of 0.01 eV and a dipole correction. Each gas is one molecule in a box, at the same cutoff. The PAW datasets are VASP's H_GW, N_GW_new, O_GW_new and Si, whose projectors are applied in real space on slabs. Structures were converged on r²SCAN+rVV10's own forces, to 0.03 eV/Å unless a doubt says otherwise, by our optimiser, in which a learned potential only chooses the next point. Each energy is then a single point from a fresh start, with its total moment held at a whole number. Where a closed shell on a slab had orbitals that polarise easily, or a narrow gap, a start with opposed moments was tried too, and a triplet if that won, if the gap was narrow or, in r²SCAN+rVV10, if one atom had filled and empty levels close together. A molecule with a small gap was tried at other total moments. Other methods began from r²SCAN+rVV10's moments, and on a slab kept an open shell's total. The lowest state is given, and that search can miss a lower one. The values in HSE06-D3(BJ), rev-vdW-DF2 and RPBE are such single points on r²SCAN+rVV10's structures, and not those methods' own minima or saddles. RPBE has no dispersion term, so can put a state that dispersion binds, as it does a large adsorbed molecule, far too high. Short launches in RPBE start each run, seed its spins, and print the charges of r²SCAN+rVV10's orbitals, which they then hold still. Their energies and forces, of which VASP can warn, aren't used.", "search": "Paths were searched with the potential PET-MAD (PET-MAD-S 1.6, learned from r²SCAN without spin), with D3(BJ) added. From 1 choice of reacting atoms it relaxed 217 poses with the bonds half made, tried to climb from 31 of them to saddles, and drove the bonds from 20 other starts, and found 23 paths, repeats included. A second learned potential made 91 further searches for saddles and relaxed 200 poses of the adsorbed gas. 3 of the lowest paths were then tried in DFT. The record gives one that runs downhill from the gas if there is one, and otherwise the lowest, preferring those without side reactions. Each saddle has a negative curvature in DFT, and was followed down on both sides. A lower path, or another reaction altogether, may exist. Any barrier between the gas and the path's start wasn't searched for in DFT.", "clusters": "A value “on a cluster” is the slab's in HSE06-D3(BJ), plus the named method's less HSE06-D3(BJ)'s on H13NO2Si4, which is cut from each structure around the reacting atoms, with H on its 8 cut bonds. A gas is its own cluster. Those runs are PySCF's, all-electron and scalar-relativistic (X2C), with density fitting and no counterpoise correction. The functionals are in x2c-TZVPPall with added diffuse functions, and the VV10 and rVV10 terms are evaluated on densities that were converged without them. CCSD(T) is on restricted Hartree–Fock orbitals in x2c-TZVPPall, with a frozen core, and without the empty natural orbitals that MP2 and HSE06 hardly fill. MP2 adds those orbitals and the step to x2c-QZVPPall with diffuse functions, without extrapolating. Whatever the cluster leaves out, such as most of a molecule's binding by dispersion, stays the hybrid's. As a test of the cut, the change from r²SCAN+rVV10 to HSE06-D3(BJ) in the barrier differs by 0.01 eV between cluster and slab, or 1% of that value. In six other cases, ωB97M-V's values on a cluster lay a mean 0.07 eV (6%) from its values on the whole slab in our DFT code, mostly binding more, and 0.19 eV (25%) for one adsorption.", "zero_point_terms": "They are harmonic, from the vibrations of 12 atoms at and around the reacting bonds, with all the others held. Each is for r²SCAN+rVV10's own states, and needn't suit a method whose value is between others. DFT's are from central differences of 0.03 Å, which soften the turning of an X–H, so that a free H₂'s or HF's reads up to about 200i cm⁻¹. "}, "known_errors": ["This sort of step hasn't been checked against measurements. Where 17 of our saddles' energies from the gas were set against experiments, mostly for small molecules on silicon and metals, r²SCAN+rVV10 was off by 0.38 eV on average (70% of their mean size), and too low in 16. On the same structures the error was 0.30 eV (55%) in rev-vdW-DF2, 0.28 eV (51%) in RPBE. These checks, and any counts of repeated searches, are from calculations in our DFT code, another code. On our DFT code's structures for 81 cases, VASP's barriers and energies differed from that code's by a mean 0.016 eV in r²SCAN+rVV10 (1.4% of their mean size), by 0.009 eV or less in HSE06-D3(BJ) and RPBE (under 1%), and by 0.031 eV in rev-vdW-DF2 (3%). In the 38 quickest of 64 cases that were repeated whole, r²SCAN+rVV10's values differed by a median 0.013 eV (1%). But three of those searches ended with another path or site, and had values up to fourfold, or 1.5 eV, apart.", "In 97 random steps of this kind, searched with one potential, a second search with twice the tries found a path more than 0.1 eV lower, or one with no barrier, in 16, where barriers averaged 0.9 eV. Three slower ones hadn't ended, and neither search can find a mechanism that wasn't among its routes.", "In our DFT code, a finer k-mesh moved barriers and reaction energies by under 0.01 eV on average (under 1%), and by 0.17 eV at most.", "Energies are electronic ones, extrapolated to no smearing, with no zero-point, thermal or entropy terms and no spin–orbit coupling. They hold for this slab and coverage, and the slab's size wasn't varied for this case."], "doubts": ["Some of these results are doubtful; see the notes after them."], "reacting_bonds": {"site_and_mechanism": "in place of an NH₂ bonded to one Si, with the molecule's hydrogen going straight to the NH₂", "bonds_to_form": ["H91–N86", "Si56–O89"], "bonds_to_break": ["O89–H91"], "bonds_free_to_break_or_stay": ["Si56–N86"]}, "outcome": "Two saddles were found on the path.", "values": [{"quantity": "barrier", "definition": "The energy of saddle 1 less that of the adsorbed complex. It's the path's largest rise from a minimum to a later saddle. The path itself starts 0.05 eV above the latter, and no barrier between those two was calculated.", "eV": {"r²SCAN+rVV10": 0.88, "CCSD(T) on a cluster": 1.07, "HSE06-D3(BJ)": 0.98, "rev-vdW-DF2": 0.76, "RPBE": 1.01, "ωB97M-V on a cluster": 0.99}, "agreement": "The slab's 3 methods with dispersion span 0.22 eV, or 25% of r²SCAN+rVV10's value.", "zero_point_term_to_add_eV": {"r²SCAN+rVV10": -0.05}}, {"quantity": "saddle's energy from the gas", "definition": "The energy of saddle 1 less that of the reactants apart. It's negative where the saddle lies below the gas's level.", "eV": {"r²SCAN+rVV10": 0.21, "CCSD(T) on a cluster": 0.48, "HSE06-D3(BJ)": 0.37, "rev-vdW-DF2": 0.13, "RPBE": 0.85, "ωB97M-V on a cluster": 0.41}, "agreement": "The slab's 3 methods with dispersion agree on the sign, and span 0.24 eV, or 114% of r²SCAN+rVV10's value. RPBE, without dispersion, has the same sign as r²SCAN+rVV10.", "zero_point_term_to_add_eV": {"r²SCAN+rVV10": 0.05}}, {"quantity": "reverse barrier", "definition": "The energy of saddle 1 less that of the path's end. It's the largest such rise on the way back from the path's end.", "eV": {"r²SCAN+rVV10": 1.09, "CCSD(T) on a cluster": 1.3, "HSE06-D3(BJ)": 1.11, "rev-vdW-DF2": 0.98, "RPBE": 1.05, "ωB97M-V on a cluster": 1.21}, "agreement": "The slab's 3 methods with dispersion span 0.13 eV, or 12% of r²SCAN+rVV10's value.", "zero_point_term_to_add_eV": {"r²SCAN+rVV10": -0.01}}, {"quantity": "adsorption energy", "definition": "The energy of the adsorbed complex less that of the reactants apart. It's negative where the gas binds, before it reacts. Only places near the reacting sites were searched.", "eV": {"r²SCAN+rVV10": -0.67, "CCSD(T) on a cluster": -0.59, "HSE06-D3(BJ)": -0.61, "rev-vdW-DF2": -0.63, "RPBE": -0.16, "ωB97M-V on a cluster": -0.58}, "agreement": "The slab's 3 methods with dispersion agree on the sign, and span 0.06 eV, or 9% of r²SCAN+rVV10's value. RPBE, without dispersion, has the same sign as r²SCAN+rVV10.", "zero_point_term_to_add_eV": {"r²SCAN+rVV10": 0.1}}, {"quantity": "reaction energy", "definition": "The energy of the products apart less that of the reactants apart. It's negative where the step releases energy. The surface after was relaxed from this path's end, and may not be in its lowest form.", "eV": {"r²SCAN+rVV10": -0.54, "CCSD(T) on a cluster": -0.49, "HSE06-D3(BJ)": -0.41, "rev-vdW-DF2": -0.53, "RPBE": -0.43, "ωB97M-V on a cluster": -0.46}, "agreement": "The slab's 3 methods with dispersion agree on the sign, and span 0.13 eV, or 24% of r²SCAN+rVV10's value. RPBE, without dispersion, has the same sign as r²SCAN+rVV10.", "zero_point_term_to_add_eV": {"r²SCAN+rVV10": -0.03}}, {"quantity": "reaction energy to the lowest product found", "definition": "The same equation's energy, to the lowest product of a separate search over sites and conformers, which a learned potential proposed and DFT relaxed. No path to that product was calculated. This case's series take this value. Its route or site, before it relaxed: in place of an NH₂ bonded to one Si, with the molecule's hydrogen going straight to the NH₂. In it Si56 is bonded to O89, Si47, Si48 and Si51; O89 is bonded to O90 and Si56.", "eV": {"r²SCAN+rVV10": -0.64, "HSE06-D3(BJ)": -0.52, "rev-vdW-DF2": -0.64, "RPBE": -0.5}, "agreement": "The slab's 3 methods with dispersion agree on the sign, and span 0.12 eV, or 19% of r²SCAN+rVV10's value. RPBE, without dispersion, has the same sign as r²SCAN+rVV10."}, {"quantity": "reaction energy before anything leaves", "definition": "The energy of the path's end less that of the reactants apart.", "eV": {"r²SCAN+rVV10": -0.87, "CCSD(T) on a cluster": -0.82, "HSE06-D3(BJ)": -0.74, "rev-vdW-DF2": -0.85, "RPBE": -0.2, "ωB97M-V on a cluster": -0.8}, "agreement": "The slab's 3 methods with dispersion agree on the sign, and span 0.13 eV, or 15% of r²SCAN+rVV10's value. RPBE, without dispersion, has the same sign as r²SCAN+rVV10.", "zero_point_term_to_add_eV": {"r²SCAN+rVV10": 0.05}}, {"quantity": "desorption energy of what leaves", "definition": "The energy of the products apart less that of the path's end. It includes the surface's relaxation afterwards, and no barrier to it was searched for.", "eV": {"r²SCAN+rVV10": 0.34, "CCSD(T) on a cluster": 0.32, "HSE06-D3(BJ)": 0.34, "rev-vdW-DF2": 0.32, "RPBE": -0.23, "ωB97M-V on a cluster": 0.34}, "agreement": "The slab's 3 methods with dispersion agree on the sign, and span 0.02 eV, or 6% of r²SCAN+rVV10's value. RPBE, without dispersion, has the opposite sign to r²SCAN+rVV10.", "zero_point_term_to_add_eV": {"r²SCAN+rVV10": -0.08}}], "rate_constants": {"about": "log₁₀ of rates in s⁻¹ over one saddle at one site, by harmonic transition-state theory. Each takes its method's energies, and r²SCAN+rVV10's quantum vibrations of the atoms that the zero-point terms cover, with those under 50 cm⁻¹ raised to that. The spread is that of the methods with dispersion. It isn't the whole error, since tunnelling, other paths, anharmonic motion and the other atoms' entropy are left out. None is given where a barrier is too low for the theory, or from a molecule that the method binds by under 3kT. They haven't been checked against measurements, and aren't rates of growth or etching.", "tables": [{"of": "From the gas over saddle 1. It's for a free site and an ideal gas at 1 Torr, and holds while adsorbed molecules mostly desorb again. None is given where they would mostly fill the site.", "rates": [{"celsius": 100, "log10_per_second": {"r²SCAN+rVV10": -2.2, "CCSD(T) on a cluster": -5.8, "HSE06-D3(BJ)": -4.3, "rev-vdW-DF2": -1.0, "RPBE": -10.7, "ωB97M-V on a cluster": -4.8}, "spread_in_decades": 4.8}, {"celsius": 200, "log10_per_second": {"r²SCAN+rVV10": -1.5, "CCSD(T) on a cluster": -4.3, "HSE06-D3(BJ)": -3.1, "rev-vdW-DF2": -0.5, "RPBE": -8.2, "ωB97M-V on a cluster": -3.5}, "spread_in_decades": 3.8}, {"celsius": 300, "log10_per_second": {"r²SCAN+rVV10": -1.0, "CCSD(T) on a cluster": -3.3, "HSE06-D3(BJ)": -2.4, "rev-vdW-DF2": -0.2, "RPBE": -6.5, "ωB97M-V on a cluster": -2.7}, "spread_in_decades": 3.1}, {"celsius": 400, "log10_per_second": {"r²SCAN+rVV10": -0.6, "CCSD(T) on a cluster": -2.6, "HSE06-D3(BJ)": -1.8, "rev-vdW-DF2": 0.0, "RPBE": -5.4, "ωB97M-V on a cluster": -2.1}, "spread_in_decades": 2.6}]}, {"of": "From the adsorbed complex over saddle 1. The molecule can desorb instead, so this doesn't rank gases by how readily they react.", "rates": [{"celsius": 100, "log10_per_second": {"r²SCAN+rVV10": 1.4, "CCSD(T) on a cluster": -1.1, "HSE06-D3(BJ)": 0.0, "rev-vdW-DF2": 3.1, "RPBE": null, "ωB97M-V on a cluster": -0.1}, "spread_in_decades": 4.2}, {"celsius": 200, "log10_per_second": {"r²SCAN+rVV10": 3.8, "CCSD(T) on a cluster": 1.8, "HSE06-D3(BJ)": 2.7, "rev-vdW-DF2": 5.2, "RPBE": null, "ωB97M-V on a cluster": 2.7}, "spread_in_decades": 3.4}, {"celsius": 300, "log10_per_second": {"r²SCAN+rVV10": 5.4, "CCSD(T) on a cluster": 3.8, "HSE06-D3(BJ)": 4.5, "rev-vdW-DF2": 6.5, "RPBE": null, "ωB97M-V on a cluster": 4.4}, "spread_in_decades": 2.7}, {"celsius": 400, "log10_per_second": {"r²SCAN+rVV10": 6.5, "CCSD(T) on a cluster": 5.1, "HSE06-D3(BJ)": 5.7, "rev-vdW-DF2": 7.5, "RPBE": null, "ωB97M-V on a cluster": 5.7}, "spread_in_decades": 2.4}]}, {"of": "Backwards from the path's end over saddle 1. The molecule can desorb instead, so this doesn't rank gases by how readily they react.", "rates": [{"celsius": 100, "log10_per_second": {"r²SCAN+rVV10": -2.5, "CCSD(T) on a cluster": -5.3, "HSE06-D3(BJ)": -2.8, "rev-vdW-DF2": -1.0, "RPBE": null, "ωB97M-V on a cluster": -4.1}, "spread_in_decades": 4.3}, {"celsius": 200, "log10_per_second": {"r²SCAN+rVV10": 0.5, "CCSD(T) on a cluster": -1.7, "HSE06-D3(BJ)": 0.3, "rev-vdW-DF2": 1.7, "RPBE": null, "ωB97M-V on a cluster": -0.8}, "spread_in_decades": 3.4}, {"celsius": 300, "log10_per_second": {"r²SCAN+rVV10": 2.5, "CCSD(T) on a cluster": 0.7, "HSE06-D3(BJ)": 2.3, "rev-vdW-DF2": 3.5, "RPBE": null, "ωB97M-V on a cluster": 1.4}, "spread_in_decades": 2.8}, {"celsius": 400, "log10_per_second": {"r²SCAN+rVV10": 3.9, "CCSD(T) on a cluster": 2.3, "HSE06-D3(BJ)": 3.7, "rev-vdW-DF2": 4.7, "RPBE": null, "ωB97M-V on a cluster": 2.9}, "spread_in_decades": 2.4}]}]}, "notes": ["HSE06-D3(BJ)'s exact exchange is on VASP's coarser grid (PRECFOCK = Fast). "], "states": {"about": "All of these are r²SCAN+rVV10's, unless a key names another method. An atom's number is its place in the cell, and a bonded neighbour is any atom within about 1.3 times the sum of the covalent radii, which at a saddle can be a mere contact. Energies count from the surface before the step, with any arriving gas far away. An imaginary wavenumber is from DFT's curvature along a direction that the optimiser's model gave, so its size is roughly a lower limit. Stiff vibrations are the harmonic ones above 1300 cm⁻¹, of the atoms around the reacting bonds alone. A slab's gap and edges are those of the whole thin slab at its k-points, surface states and underside included, so they aren't the material's own. Those points omit Γ, so they can overstate even the slab's gap, and serve only to compare states. Where a molecule has no bound empty level, its LUMO is a state of its box. The dipole is the whole cell's, and is positive where its positive end is on top. Bader's charges are left out where their basins were doubtful, and on a slab with covalent bonds between like atoms, where their signs can mislead. Hirshfeld's are on another scale, and are usually several times smaller. ", "in_order": [{"state": "the surface before the step", "is": "a minimum", "lengths_Å": {"Si56–N86": 1.74}, "stiff_vibrations_per_cm": [1567, 2124, 3480, 3567], "bonded_neighbours_Å": {"Si56": "N86 1.74, Si48 2.36, Si47 2.37, Si51 2.42", "N86": "H88 1.01, H87 1.01, Si56 1.74"}, "hirshfeld_charges_e": {"Si56": 0.15, "N86": -0.3}, "gap_eV": {"r²SCAN+rVV10": 1.52, "HSE06-D3(BJ)": 1.96}, "band_edges_from_the_vacuum_eV": {"r²SCAN+rVV10": {"highest_filled": -4.54, "lowest_empty": -3.02}, "HSE06-D3(BJ)": {"highest_filled": -4.84, "lowest_empty": -2.87}}, "dipole_e_Å": 0.43}, {"state": "the arriving gas", "is": "a molecule of H₂O₂", "lengths_Å": {"O89–H91": 0.97}, "stiff_vibrations_per_cm": [1327, 1430, 3727, 3729], "bonded_neighbours_Å": {"O89": "H91 0.97, O90 1.45", "H91": "O89 0.97"}, "hirshfeld_charges_e": {"O89": -0.16, "H91": 0.16}, "homo_lumo_gap_eV": {"r²SCAN+rVV10": 5.93, "HSE06-D3(BJ)": 7.35}}, {"state": "the adsorbed complex", "is": "a minimum off the path, the lowest that was found with the gas whole, which may lie at another site", "energy_eV": -0.67, "lengths_Å": {"O89–H91": 0.99, "H91–N86": 1.81, "H92–N73": 1.97}, "stiff_vibrations_per_cm": [1450, 1537, 1567, 2130, 3196, 3393, 3403, 3480], "bonded_neighbours_Å": {"N73": "H74 1.01, H75 1.02, Si49 1.74", "N86": "H88 1.02, H87 1.02, Si56 1.76", "O89": "H91 0.99, O90 1.46", "H91": "O89 0.99", "H92": "O90 0.98"}, "hirshfeld_charges_e": {"N73": -0.28, "N86": -0.27, "O89": -0.16, "H91": 0.1, "H92": 0.1}, "gap_eV": {"r²SCAN+rVV10": 1.52, "HSE06-D3(BJ)": 1.96}, "dipole_e_Å": 0.14}, {"state": "the path's start", "is": "a minimum", "energy_eV": -0.62, "lengths_Å": {"H91–N86": 1.76, "Si56–O89": 3.44, "O89–H91": 1.0, "Si56–N86": 1.77}}, {"state": "saddle 1", "is": "a saddle", "energy_eV": 0.21, "lengths_Å": {"H91–N86": 1.07, "Si56–O89": 2.47, "O89–H91": 1.58, "Si56–N86": 1.88}, "angles_deg": {"O89–H91–N86": 130, "Si56–N86–H91": 98, "H91–O89–Si56": 65, "N86–Si56–O89": 66}, "stiff_vibrations_per_cm": [1314, 1596, 1620, 2088, 2616, 3143, 3468, 3676], "bonded_neighbours_Å": {"Si56": "N86 1.88, Si48 2.35, Si47 2.38, Si51 2.39", "N86": "H88 1.02, H87 1.04, H91 1.07, Si56 1.88", "O89": "O90 1.46", "H91": "N86 1.07"}, "hirshfeld_charges_e": {"Si56": 0.15, "N86": -0.15, "O89": -0.22, "H91": 0.1}, "gap_eV": {"r²SCAN+rVV10": 1.51, "HSE06-D3(BJ)": 1.99}, "dipole_e_Å": 0.4}, {"state": "intermediate 1", "is": "a minimum", "energy_eV": -0.59, "lengths_Å": {"H91–N86": 1.02, "Si56–O89": 1.77, "O89–H91": 2.23, "Si56–N86": 2.09}}, {"state": "saddle 2", "is": "a saddle", "energy_eV": -0.55, "lengths_Å": {"H91–N86": 1.01, "Si56–O89": 1.74, "O89–H91": 2.37, "Si56–N86": 2.49}, "angles_deg": {"O89–H91–N86": 81, "Si56–N86–H91": 113, "H91–O89–Si56": 94, "N86–Si56–O89": 67}, "stiff_vibrations_per_cm": [1332, 1620, 1650, 2033, 3343, 3469, 3548, 3639], "bonded_neighbours_Å": {"Si56": "O89 1.74, Si48 2.38, Si47 2.38, Si51 2.46", "N86": "H91 1.01, H88 1.02, H87 1.02", "O89": "O90 1.47, Si56 1.74", "H91": "N86 1.01"}, "hirshfeld_charges_e": {"Si56": 0.15, "N86": -0.2, "O89": -0.17, "H91": 0.12}, "gap_eV": {"r²SCAN+rVV10": 1.55, "HSE06-D3(BJ)": 1.99}, "dipole_e_Å": 0.48}, {"state": "the path's end", "is": "a minimum", "energy_eV": -0.87, "lengths_Å": {"H91–N86": 1.02, "Si56–O89": 1.71, "O89–H91": 2.11, "Si56–N86": 3.78}, "stiff_vibrations_per_cm": [1330, 1638, 1674, 2080, 3383, 3500, 3553, 3684], "bonded_neighbours_Å": {"Si56": "O89 1.71, Si47 2.35, Si48 2.35, Si51 2.40", "N86": "H88 1.01, H91 1.02, H87 1.02", "O89": "O90 1.48, Si56 1.71", "H91": "N86 1.02"}, "hirshfeld_charges_e": {"Si56": 0.14, "N86": -0.27, "O89": -0.15, "H91": 0.07}, "gap_eV": {"r²SCAN+rVV10": 1.57, "HSE06-D3(BJ)": 2.01}, "dipole_e_Å": 0.49}, {"state": "the surface after the step", "is": "a minimum", "lengths_Å": {"Si56–O89": 1.7}, "stiff_vibrations_per_cm": [1322, 2100, 3701], "bonded_neighbours_Å": {"Si56": "O89 1.70, Si47 2.35, Si48 2.36, Si51 2.41", "O89": "O90 1.48, Si56 1.70"}, "hirshfeld_charges_e": {"Si56": 0.14, "O89": -0.17}, "gap_eV": {"r²SCAN+rVV10": 1.57, "HSE06-D3(BJ)": 2.02}, "band_edges_from_the_vacuum_eV": {"r²SCAN+rVV10": {"highest_filled": -4.66, "lowest_empty": -3.09}, "HSE06-D3(BJ)": {"highest_filled": -4.96, "lowest_empty": -2.95}}, "dipole_e_Å": 0.39}, {"state": "the leaving gas", "is": "a molecule of NH₃", "lengths_Å": {"H91–N86": 1.01}, "stiff_vibrations_per_cm": [1659, 1665, 3448, 3570, 3571], "bonded_neighbours_Å": {"N86": "H91 1.01, H87 1.01, H88 1.01", "H91": "N86 1.01"}, "hirshfeld_charges_e": {"N86": -0.3, "H91": 0.1}, "homo_lumo_gap_eV": {"r²SCAN+rVV10": 6.21, "HSE06-D3(BJ)": 6.75}}]}, "structures": {"about": "Positions in Å of the reacting groups and the atoms that hold them, with the vacuum along +z. The slab is periodic in its plane, so two bonded atoms may be printed a cell apart. The minima and saddles are r²SCAN+rVV10's.", "the path's start": "Si47 -1.28 1.28 13.68; Si48 1.45 4.02 13.78; Si51 2.20 0.50 14.92; Si56 0.48 2.20 14.93; N86 0.06 2.56 16.61; H87 -0.47 1.80 17.04; H88 -0.47 3.41 16.74; O89 2.62 2.84 17.56; O90 2.86 1.80 18.54; H91 1.64 2.72 17.36; H92 3.17 1.09 17.97", "saddle 1": "Si47 -1.25 1.29 13.64; Si48 1.45 4.05 13.81; Si51 2.19 0.46 14.93; Si56 0.54 2.20 14.93; N86 -0.41 2.47 16.53; H87 -0.98 1.64 16.78; H88 -1.03 3.27 16.49; O89 1.93 3.01 16.80; O90 3.15 2.50 17.39; H91 0.43 2.65 17.17; H92 2.96 1.56 17.48", "saddle 2": "Si47 -1.24 1.26 13.73; Si48 1.42 4.00 13.78; Si51 2.19 0.49 14.88; Si56 0.48 2.24 15.07; N86 -1.62 2.98 16.19; H87 -2.16 2.16 16.46; H88 -2.21 3.53 15.57; O89 0.69 2.57 16.77; O90 2.13 2.64 17.04; H91 -1.45 3.54 17.02; H92 2.34 1.72 17.26", "the path's end": "Si47 -1.32 1.27 13.78; Si48 1.45 4.03 13.72; Si51 2.25 0.47 14.88; Si56 0.56 2.18 14.88; N86 -2.85 2.86 16.36; H87 -3.11 1.90 16.54; H88 -3.45 3.46 16.91; O89 0.13 2.45 16.51; O90 1.36 2.89 17.21; H91 -1.90 2.99 16.71; H92 1.69 2.04 17.53"}, "notes_on_the_results": {"doubts": ["Another proposed path, which might be lower, came to nothing in DFT. It reacted in another way first."]}, "run_times": ["search for the step's paths with the learned potential PET-MAD and D3(BJ) (92 atoms): 3,488 s on 16 vCPUs (AMD EPYC).", "first guesses at the step's saddles with the learned potential PET-MAD and D3(BJ) (92 atoms): 185 s on 16 vCPUs (AMD EPYC).", "searches for saddles and their ends with a learned potential, and not DFT, 2 runs (92 atoms): 20 to 84 s each on one shared H100.", "relaxations with a learned potential, and not DFT, 2 runs (88 to 92 atoms): 19 s each on one shared H100.", "checks of the proposed structures with the learned potential PET-MAD and D3(BJ), 2 runs (92 atoms): 26 to 28 s each on 8 vCPUs (AMD EPYC, Intel Xeon).", "search for the lowest product with the learned potential PET-MAD and D3(BJ) (92 atoms): 367 s on 16 vCPUs (AMD EPYC).", "single points of a molecule or a capped cluster in HSE06-D3(BJ), ωB97M-V, r²SCAN+rVV10, in a triple-zeta basis, in PySCF, 8 runs (4 to 20 atoms): 11 to 174 s each on 8 vCPUs (AMD EPYC, Intel Xeon).", "CCSD(T) of a molecule or a capped cluster in a triple-zeta basis, with MP2 in a quadruple-zeta one, in PySCF, 4 runs (4 to 16 atoms): 6 to 211 s each on 8 vCPUs (AMD EPYC, Intel Xeon).", "CCSD(T) of a molecule or a capped cluster in a triple-zeta basis, with MP2 in a quadruple-zeta one, in PySCF, 4 runs (20 atoms): 293 to 474 s each on 16 vCPUs (AMD EPYC, Intel Xeon)."]}